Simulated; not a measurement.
{"formula": "H2O", "space_group": "C222_1", "property": "electric field gradients and quadrupole couplings", "method": {"name": "r²SCAN+rVV10", "program": "dft", "known_error": "In our tests on 74 crystals, 83 quadrupole couplings of various elements lay typically 10% from the measured ones, and within 25% four times in five, though small ones can be far off."}, "notes": ["The gradients are for atoms at rest. Vzz is the tensor's principal value of largest size. A coupling is the size of eQVzz/h, for the isotope's tabulated quadrupole moment Q (Stone, IAEA, INDC(NDS)-0833, 2021). A site's number counts its element's sites in the structure's order.", "Our tests had no ²H. Where water or a CH₃, NH₃ or NH₄ group turns, a measured coupling is an average, and can be far smaller.", "The remaining notes are on the crystal's structure and ground state.", "The gap in r²SCAN+rVV10 is typically 20 to 30% too narrow, by our tests."], "caution": "Some of these results are doubtful; see the notes after them.", "structure": {"cell": {"a": 4.397, "b": 7.119, "c": 6.541}, "sites": [["H", "4a", -0.0162, 0, 0], ["H", "4b", 0, 0.1587, 0.25], ["H", "8c", 0.1957, 0.2246, 0.4793], ["O", "8c", -0.0101, 0.1581, 0.0658]], "relaxed_in": "r²SCAN+rVV10", "starting_structure": "a calculated one from the Materials Project"}, "values": {"sites": {"H1": {"Vzz_1e21_V_per_m2": 0.27, "asymmetry": 0.06, "isotope": "2H", "quadrupole_coupling_size_MHz": 0.019, "highest_NQR_line_MHz": 0.014}, "H2": {"Vzz_1e21_V_per_m2": 0.27, "asymmetry": 0.01, "isotope": "2H", "quadrupole_coupling_size_MHz": 0.019, "highest_NQR_line_MHz": 0.014}, "H3": {"Vzz_1e21_V_per_m2": 3.05, "asymmetry": 0.05, "isotope": "2H", "quadrupole_coupling_size_MHz": 0.211, "highest_NQR_line_MHz": 0.161}, "O": {"Vzz_1e21_V_per_m2": 8.1, "asymmetry": 0.84, "Vzz_axis": "towards a neighbouring H", "isotope": "17O", "quadrupole_coupling_size_MHz": 5.01, "highest_NQR_line_MHz": 1.36}}}, "ground_state": {"method": "r²SCAN+rVV10", "program": "dft", "energy_above_hull_meV_per_atom": 57, "magnetic_order": "none"}, "notes_on_the_results": {"notes": ["By Löwdin's projections, O's p orbital along the axis of Vzz holds 1.53 electrons, and the two across it 1.75 each on average. These counts move charge from anions to cations, so they compare only between sites with like neighbours, and to about 0.03 electron. In our tests such counts followed large changes of a gradient, but not always those of about 10%.", "Where the asymmetry is near 1, Vzz's sign and axis say little.", "The remaining notes are on the crystal's structure and ground state.", "The crystal's relaxation moved far from the starting structure.", "The crystal lies 57 meV per atom above another structure of this formula, one from the Materials Project in space group R-3, made of separate H₂O molecules."]}, "run_times": {"this_property": ["r²SCAN+rVV10 single point with electric field gradients (12 atoms, 360 k-points): 10 s on 4 vCPUs (AMD EPYC).", "r²SCAN+rVV10 single point (12 atoms, 360 k-points): 12 s on 4 vCPUs (AMD EPYC).", "Together these used 88 vCPU-seconds."]}}